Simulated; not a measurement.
{"formula": "CsNaAg2Se2", "space_group": "P-3m1", "property": "spin–orbit splittings at the band edges", "method": {"name": "r²SCAN with spin–orbit coupling", "program": "dft", "known_error": "In our tests on 11 semiconductors with no atom heavier than tellurium, r²SCAN's split-off energies were typically 5% under the measured ones (in Carrier and Wei, arXiv:cond-mat/0403409), while its gaps are usually too narrow, and its spin splittings have had only one test against measurement (Sakano et al., arXiv:1205.3005)."}, "notes": ["The bands, and so the gap, were made self-consistent with spin–orbit coupling, with no atom moved.", "The crystal has an inversion, which with time reversal keeps every level twofold, so no band's spins are split.", "The remaining notes are on the crystal's structure and ground state.", "r²SCAN+rVV10 puts Cu's and Ag's filled d levels too high, so such a compound's gap is typically 0.6 to 1.1 eV too narrow, and can close."], "values": {"r²SCAN_gap_without_the_coupling_eV": 0.69, "r²SCAN_gap_with_the_coupling_eV": 0.66, "valence_top_at": "Γ", "conduction_bottom_at": "Γ", "valence_spin_splitting_meV": 0, "valence_spin_splitting_coefficient_α_eV_Å": 0, "conduction_spin_splitting_meV": 0, "conduction_spin_splitting_coefficient_α_eV_Å": 0}, "structure": {"cell": {"a": 4.563, "c": 8.678}, "sites": [["Cs", "1a", 0, 0, 0], ["Na", "1b", 0, 0, 0.5], ["Ag", "2d", "1/3", "2/3", 0.3252], ["Se", "2d", "1/3", "2/3", 0.7038]], "relaxed_in": "r²SCAN+rVV10", "starting_structure": "a calculated one from the Alexandria database"}, "ground_state": {"method": "r²SCAN+rVV10", "program": "dft", "energy_above_hull_meV_per_atom": 22, "magnetic_order": "none"}, "notes_on_the_results": {"notes": ["Without the coupling, neither edge is a threefold level that lies clear of the other bands, so no split-off energy is given."]}, "run_times": {"this_property": ["r²SCAN single point, 2 runs (6 atoms): 8 s (75 k-points) and 9 s (288 k-points) on 4 vCPUs (Intel Xeon).", "r²SCAN single point with band energies, 2 runs (6 atoms, 196 k-points): 9 s (bands at 3 k-points) and 15 s (bands at 112 k-points) on 4 vCPUs (Intel Xeon).", "r²SCAN+SOC single point with band energies (6 atoms, 108 k-points, with a search for the band edges over many further k-points): 4 s on 16 vCPUs (AMD EPYC).", "Together these used 3.8 vCPU-minutes."]}}